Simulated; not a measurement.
{"formula": "AgVCl6", "space_group": "R-3", "property": "relaxed structure and formation energy", "method": {"name": "r²SCAN", "program": "dft", "known_error": "On oxides and halides in our tests, it missed measured formation enthalpies by 0.07 eV per atom and volumes by 1% on average. Its competing phases and elements may have used any of our builds. Put on one zero, their energies agreed within 0.13 meV per atom in nine of ten, but about one magnetic run in fifty ended in another state."}, "notes": ["A learned potential took the relaxation's first steps, and DFT finished it. No distortion of lower symmetry was looked for, except any that an order of spins or orbitals brings, so the crystal may be unstable against one.", "The hull is built from a list of measured and predicted phases of these elements, in the same method. Most of those were relaxed by a learned potential and then loosely by DFT, which in a few left the potential's cell as it was.", "In our tests the cohesive energies of 22 transition metals missed by 0.4 eV per atom on average, and a compound carries its elements' errors in proportion.", "The formation energy is relative to fcc Ag, bcc V and Cl₂ molecules.", "Our list of phases has no other structure of this formula, so none was compared.", "r²SCAN puts Cu's and Ag's filled d levels too high, so such a compound's gap is typically 1 to 2 eV too narrow, and can close."], "caution": "Some of these results are doubtful; see the notes after them.", "structure": {"cell": {"a": 6.121, "c": 16.85}, "sites": [["Ag", "3a", 0, 0, 0], ["V", "3b", 0, 0, 0.5], ["Cl", "18f", 0.016, 0.3118, 0.4227]], "relaxed_in": "r²SCAN", "before_relaxation": {"source": "a calculated one from the Alexandria database", "space_group": "R-3", "cell": {"a": 6.249, "c": 16.995}, "sites": [["Ag", "3a", 0, 0, 0], ["V", "3b", 0, 0, 0.5], ["Cl", "18f", 0.0109, 0.305, 0.4229]]}}, "values": {"formation_energy_eV_per_atom": -1.053, "energy_above_hull_meV_per_atom": 30, "cohesive_energy_eV_per_atom": 2.97, "band_gap_eV": 0.55, "gap_is_direct": false, "least_direct_gap_eV": 0.61, "density_g_per_cm3": 3.38, "volume_Å3_per_atom": 22.78, "magnetic_order": "none", "dimensions_of_bonding": 3, "is_polar": false, "nearest_neighbours_Å": {"V–Cl": 2.27, "Ag–Cl": 2.67}, "neighbours": {"Ag": "6 Cl at 2.67 Å [AgCl₆ octahedron]", "V": "6 Cl at 2.27 Å [VCl₆ octahedron]", "Cl": "1 V at 2.27 Å and 1 Ag at 2.67 Å (V–Cl–Ag 132°)"}, "lowest_mixture_of_other_formulas": [{"formula": "V2Cl9", "space_group": "P6_3/mcm", "share_of_atoms": 0.458, "formation_energy_eV_per_atom": -1.296, "structure_is_from": "our own calculations"}, {"formula": "Ag3Cl5", "space_group": "C2/m", "share_of_atoms": 0.333, "formation_energy_eV_per_atom": -0.584, "structure_is_by_analogy": true}, {"formula": "VCl4", "space_group": "P-1", "share_of_atoms": 0.208, "formation_energy_eV_per_atom": -1.412, "structure_is_from": "the Materials Project"}], "energy_above_that_mixture_meV_per_atom": 30}, "notes_on_the_results": {"notes": ["With a gap as narrow as this crystal's, r²SCAN can put the wrong valley lowest, as it does in Ge.", "Through its 6 Cl, Ag shares corners with 6 V. Through its 6 Cl, V shares corners with 6 Ag.", "No lower state came from starting with parallel spins.", "The band gap is indirect, from the zone-boundary point k = (0, 0.5, 1) to the zone-boundary point k = (0.5, 0, 0.5). The least direct gap lies at the zone-boundary point k = (0.5, 0, 0.5). Here k is in the reciprocal axes of the conventional cell."]}, "run_times": {"relaxation_and_ground_state": ["The learned potential PET-OMat, first guess at the structure, which DFT may not use (8 atoms): 11 s on 4 vCPUs (AMD EPYC).", "r²SCAN single point, 4 runs (8 atoms): from 5 s (4×4×4 k-mesh, light settings) to 14 s (6×6×6 k-mesh) on 4 vCPUs (Intel Xeon), summing to 40 s.", "r²SCAN relaxation (8 atoms, 100 k-points, 6 steps): 25 s on 4 vCPUs (Intel Xeon).", "r²SCAN single point with band energies (8 atoms, 5×5×5 k-mesh, bands at 145 k-points): 8 s on 16 vCPUs (Intel Xeon).", "r²SCAN single point with band energies (8 atoms, 5×5×5 k-mesh, bands at 45 k-points): 15 s on 4 vCPUs (Intel Xeon).", "Together these used 8.2 vCPU-minutes."]}}